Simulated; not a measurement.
{"material": "amorphous SiO₂/largely crystalline HfO₂ with an oxide layer of 50% Tm and 50% Zr", "family": "dipole layers between amorphous silica and largely crystalline hafnia", "design": {"dopant": "Tm", "codopant": "Zr", "share": 50}, "added_cations_1e14_per_cm2": {"Tm": 3.63, "Zr": 3.63}, "method": "Learned potentials made this structure. NEP89 quenched the two films, and PET-MAD relaxed them, and then, with every mass set to 25 u, melted the middle of the stack at 5000 K, held it at 3200 K for 4.5 ps, cooled it to 1400 K in 9 ps and then to 100 K, and relaxed it. r²SCAN in our DFT code at 500 eV (PAW, Γ point, dipole correction) then relaxed it for up to 12 steps, towards 0.12 eV/Å. Atoms tagged 0 stayed where the potentials put them, and those tagged 2 moved as one body. The undoped stacks' and crystalline oxides' values were calculated beforehand in our DFT code, with the same PAW files. A threshold shift is the vacuum step of a blank, which is the same stack with a layer of HfO₂, less this stack's. The learned potential is poor for open 4f shells, so it melted Lu in place of Tm, and only the DFT relaxation tells the two apart. There Tm is trivalent, with its 4f electrons held in the core, so their levels are left out of the gap.", "check_against_measurements": "This method missed its check: for six elements, differences between mean shifts were 0.32 V off, where 0.25 was allowed and predicting no change gives 0.44. That supports a large change's direction, and not its size. The other quantities are unchecked. No measured shift was compared for Tm. No measured shift was compared for Zr.", "limits": "There is no silicon channel, gate metal or fixed charge, and the layer was put at the interface by hand. The potentials have no explicit long-range electrostatics. PET-MAD's energies favour large dipoles more than r²SCAN's do, so it probably exaggerates differences between layers. The slab's free faces can set its gap. The melt's height is fixed by an assumed volume for each oxide, which the added thickness mostly repeats.", "note": "This is one small glass. Its step scatters from glass to glass by 0.6 to 1.2 V, depending on the layer, so only the mean of many is a prediction. A state's shares are as our DFT code divides it among the atoms, and another division would give other shares.", "caution": "Some of these results are doubtful; see the notes after them.", "zero_of_the_shifts": "The blank only adds HfO₂ to HfO₂, which should shift nothing, yet its vacuum step lies 0.26 ± 0.05 V from that of the stack with no layer, for an unknown cause. So the zero of these shifts is unsure by about that much, and those from the blank were mostly more negative than the measured ones. This layer's mean shift is negative from the blank and positive from the stack with no layer, so the calculation doesn't show which way it moves a threshold.", "threshold_shift_of_all_cells_V": {"mean": -0.135, "standard_error": 0.071, "cells": 128, "mean_from_the_stack_with_no_layer": 0.13}, "r2SCAN": {"vacuum_step_hafnia_less_silica_eV": -0.634, "slab_gap_eV": 4.31, "highest_filled_state_shares": {"O": 0.96, "Si": 0.02, "Hf": 0.01, "Zr": 0.01, "Tm": 0.01}, "lowest_empty_state_shares": {"O": 0.47, "Si": 0.05, "Hf": 0.08, "Zr": 0.35, "Tm": 0.05}, "threshold_shift_V": -0.334, "largest_force_left_eV_per_angstrom": 0.528, "dopants": {"Tm": {"effective_coordination_number": 5.68, "oxygen_bond_angstrom": 2.231, "share_of_its_oxygens_on_Si": 0.1, "share_of_its_oxygens_on_Hf": 0.9}, "Zr": {"effective_coordination_number": 5.26, "oxygen_bond_angstrom": 2.077, "share_of_its_oxygens_on_Si": 0.4, "share_of_its_oxygens_on_Hf": 0.65}}, "Si_O_Si_bridges": 40, "oxygens_on_one_Si": 15, "O_O_bonds": 0}, "structure_from_the_learned_potentials": {"cell_angstrom": [10.5, 10.5, 29.0], "elements": "O O O Si O O Si O O Si Si Si O O Si Si O Si O Si O Si Si Si O O Si O Si O O O Si Si O O Si O O Si O O Si O O O O O O O O O O Si O Si Si O O Si O O O O O O O O Si O O O O Hf Hf O O O O O O O O Hf Hf O O Hf O O O Hf O O O O Hf Hf O O O O Hf O Hf O O O Hf O Hf Hf O O O O O Hf Hf Hf O O O Hf Hf O O Hf O Hf O O O Hf O Hf O O O O Hf O Hf O Zr O O O Zr Tm O O O O O Zr O O Zr O Tm Tm O Tm O O", "tags": "0110111100111100010000100000110111010111101111010000110011100111100010102121122122212112121111111122221112222122121112211221221112222211211222111111111111111111111111", "positions_angstrom": [[9.99, 1.163, 5.254], [7.207, 1.43, 10.725], [3.728, 1.148, 14.358], [6.334, 0.602, 7.044], [10.308, 8.228, 9.172], [9.272, 5.45, 12.047], [8.402, 2.494, 10.958], [0.686, 10.148, 10.641], [8.33, 4.993, 7.746], [7.31, 4.896, 9.01], [0.424, 2.736, 9.138], [4.496, 8.903, 9.801], [8.525, 9.774, 10.368], [0.485, 4.391, 9.551], [10.016, 8.405, 7.634], [2.273, 7.023, 6.864], [2.165, 5.665, 5.966], [7.78, 5.526, 11.481], [5.89, 4.426, 8.33], [10.462, 2.546, 6.043], [2.137, 4.033, 8.035], [7.879, 7.685, 5.82], [2.819, 4.556, 12.077], [8.198, 4.75, 6.13], [9.816, 9.944, 7.134], [5.176, 10.099, 6.492], [4.969, 8.501, 6.714], [7.59, 0.715, 6.025], [8.302, 9.101, 14.43], [7.387, 6.201, 10.0], [8.616, 7.689, 7.258], [3.855, 5.675, 12.577], [2.755, 1.759, 13.207], [9.98, 9.089, 10.495], [2.608, 6.528, 8.389], [7.676, 3.969, 10.444], [9.007, 10.452, 5.808], [3.398, 3.133, 12.574], [2.864, 4.848, 10.464], [7.121, 10.457, 10.017], [2.652, 0.73, 11.952], [3.49, 7.952, 6.269], [3.591, 7.283, 12.43], [9.918, 8.011, 11.633], [9.607, 2.228, 9.951], [4.246, 1.931, 16.761], [8.546, 9.016, 5.057], [1.293, 2.223, 13.779], [6.987, 0.029, 8.409], [0.841, 7.789, 6.913], [8.214, 6.169, 5.287], [1.482, 3.083, 5.682], [3.168, 9.816, 16.233], [4.192, 0.529, 15.851], [6.249, 7.796, 5.976], [5.566, 3.624, 6.931], [1.976, 5.134, 9.178], [6.72, 5.746, 12.622], [1.692, 1.825, 9.684], [2.477, 4.132, 6.45], [10.492, 2.224, 7.626], [8.93, 2.757, 12.434], [5.784, 9.668, 10.457], [3.236, 9.992, 9.679], [4.07, 7.82, 10.952], [5.664, 2.043, 7.244], [4.088, 3.887, 6.303], [4.992, 8.235, 8.302], [2.093, 0.419, 10.46], [6.736, 4.058, 5.883], [1.292, 4.785, 12.61], [9.41, 3.754, 5.7], [3.564, 0.431, 21.929], [8.909, 0.333, 19.781], [2.152, 5.688, 22.414], [3.031, 5.531, 15.861], [2.764, 9.165, 20.309], [8.772, 2.189, 23.894], [8.774, 9.185, 23.895], [5.189, 7.732, 18.735], [1.036, 0.438, 22.129], [6.288, 3.939, 22.129], [0.714, 9.189, 23.941], [6.331, 5.926, 18.826], [10.068, 0.437, 23.521], [10.306, 5.533, 14.703], [5.455, 7.582, 16.175], [2.152, 9.188, 22.415], [2.513, 3.995, 18.166], [8.773, 5.689, 23.896], [8.305, 8.972, 16.115], [8.999, 3.981, 19.685], [9.598, 8.119, 14.127], [5.143, 4.349, 18.076], [10.372, 4.056, 18.114], [7.779, 9.182, 20.372], [3.582, 7.367, 19.82], [6.208, 1.645, 18.371], [8.816, 7.432, 21.937], [3.522, 9.186, 23.887], [8.816, 0.433, 21.938], [0.714, 2.189, 23.942], [9.699, 7.112, 15.938], [7.859, 6.267, 15.514], [8.666, 0.941, 16.151], [6.288, 0.44, 22.129], [3.563, 3.935, 21.931], [1.035, 3.938, 22.126], [4.816, 7.438, 23.516], [7.495, 2.122, 19.976], [7.404, 9.189, 22.422], [2.15, 2.189, 22.414], [10.14, 5.72, 20.043], [5.962, 2.188, 23.942], [2.33, 5.66, 20.246], [4.851, 5.666, 20.193], [5.751, 4.674, 15.285], [4.815, 0.437, 23.515], [10.068, 3.937, 23.52], [9.022, 7.555, 19.733], [2.37, 2.278, 20.289], [1.037, 7.437, 22.128], [6.289, 7.439, 22.131], [3.764, 3.947, 19.794], [4.816, 3.938, 23.515], [5.962, 5.688, 23.943], [4.362, 7.757, 13.779], [6.17, 6.701, 14.41], [9.293, 2.831, 15.284], [7.402, 2.189, 22.421], [3.521, 2.186, 23.885], [3.523, 5.689, 23.886], [0.716, 5.687, 23.941], [10.068, 7.437, 23.52], [10.345, 0.711, 17.181], [6.302, 8.954, 17.422], [3.565, 7.434, 21.93], [4.822, 2.237, 19.741], [10.184, 9.27, 19.41], [8.813, 3.936, 21.938], [7.403, 5.689, 22.423], [5.962, 9.19, 23.942], [3.566, 0.526, 19.811], [10.004, 2.098, 19.812], [10.309, 3.554, 13.684], [7.769, 4.538, 18.145], [7.62, 7.483, 18.28], [5.216, 10.39, 18.72], [0.177, 6.756, 12.913], [3.187, 7.676, 15.71], [2.225, 0.46, 18.42], [7.037, 8.401, 13.777], [2.012, 7.537, 12.676], [7.622, 5.731, 20.336], [7.175, 2.241, 16.699], [1.085, 5.641, 18.574], [1.03, 8.04, 15.885], [5.708, 10.417, 16.05], [4.155, 4.074, 16.353], [8.58, 0.177, 14.288], [1.058, 2.225, 18.394], [1.145, 9.301, 17.668], [10.19, 7.063, 17.911], [7.745, 4.184, 16.059], [7.738, 0.18, 18.065], [2.383, 7.352, 18.179]]}, "structure_after_r2SCAN": {"cell_angstrom": [10.5, 10.5, 29.0], "elements": "O O O Si O O Si O O Si Si Si O O Si Si O Si O Si O Si Si Si O O Si O Si O O O Si Si O O Si O O Si O O Si O O O O O O O O O O Si O Si Si O O Si O O O O O O O O Si O O O O Hf Hf O O O O O O O O Hf Hf O O Hf O O O Hf O O O O Hf Hf O O O O Hf O Hf O O O Hf O Hf Hf O O O O O Hf Hf Hf O O O Hf Hf O O Hf O Hf O O O Hf O Hf O O O O Hf O Hf O Zr O O O Zr Tm O O O O O Zr O O Zr O Tm Tm O Tm O O", "tags": "0110111100111100010000100000110111010111101111010000110011100111100010102121122122212112121111111122221112222122121112211221221112222211211222111111111111111111111111", "positions_angstrom": [[9.99, 1.163, 5.254], [7.188, 1.404, 10.67], [3.552, 1.231, 14.117], [6.334, 0.602, 7.044], [10.274, 8.195, 9.174], [9.39, 5.433, 11.989], [8.352, 2.48, 10.92], [0.688, 10.165, 10.525], [8.33, 4.993, 7.746], [7.31, 4.896, 9.01], [0.395, 2.751, 9.127], [4.471, 8.966, 9.722], [8.507, 9.701, 10.409], [0.452, 4.401, 9.516], [10.016, 8.405, 7.634], [2.273, 7.023, 6.864], [2.165, 5.665, 5.966], [7.894, 5.501, 11.437], [5.89, 4.426, 8.33], [10.462, 2.546, 6.043], [2.137, 4.033, 8.035], [7.879, 7.685, 5.82], [2.821, 4.729, 12.117], [8.198, 4.75, 6.13], [9.816, 9.944, 7.134], [5.176, 10.099, 6.492], [4.969, 8.501, 6.714], [7.59, 0.715, 6.025], [7.923, 9.152, 14.03], [7.453, 6.203, 9.981], [8.616, 7.689, 7.258], [3.938, 5.845, 12.504], [2.654, 1.859, 12.942], [10.003, 9.058, 10.512], [2.608, 6.528, 8.389], [7.701, 3.95, 10.361], [9.007, 10.452, 5.808], [3.385, 3.27, 12.507], [2.772, 4.964, 10.502], [7.124, 10.417, 10.015], [2.728, 0.804, 11.722], [3.49, 7.952, 6.269], [3.553, 7.449, 12.324], [10.088, 8.026, 11.689], [9.626, 2.212, 9.992], [4.052, 1.869, 16.476], [8.546, 9.016, 5.057], [1.164, 2.279, 13.388], [6.987, 0.029, 8.409], [0.841, 7.789, 6.913], [8.214, 6.169, 5.287], [1.482, 3.083, 5.682], [2.767, 9.82, 15.805], [3.897, 0.486, 15.539], [6.249, 7.796, 5.976], [5.566, 3.624, 6.931], [1.94, 5.152, 9.167], [6.785, 5.602, 12.539], [1.695, 1.858, 9.57], [2.477, 4.132, 6.45], [10.492, 2.224, 7.626], [8.726, 2.826, 12.413], [5.747, 9.687, 10.432], [3.223, 10.037, 9.486], [3.967, 7.9, 10.832], [5.664, 2.043, 7.244], [4.088, 3.887, 6.303], [4.992, 8.235, 8.302], [2.084, 0.438, 10.291], [6.736, 4.058, 5.883], [1.353, 4.992, 12.764], [9.41, 3.754, 5.7], [3.341, 0.592, 21.36], [8.754, 0.483, 19.242], [1.928, 5.848, 21.845], [2.985, 5.457, 15.267], [2.547, 9.295, 19.704], [8.549, 2.35, 23.325], [8.551, 9.346, 23.326], [5.227, 7.976, 18.535], [0.813, 0.599, 21.56], [6.064, 4.1, 21.56], [0.491, 9.35, 23.372], [6.157, 6.038, 18.099], [9.845, 0.598, 22.952], [9.772, 5.379, 14.634], [5.247, 7.366, 16.087], [1.929, 9.348, 21.846], [2.366, 4.121, 17.581], [8.55, 5.85, 23.327], [7.904, 9.138, 15.73], [8.8, 4.147, 19.149], [9.246, 8.191, 14.0], [5.074, 4.176, 17.586], [10.216, 4.258, 17.591], [7.556, 9.319, 19.775], [3.476, 7.51, 19.287], [6.002, 1.9, 17.908], [8.592, 7.593, 21.368], [3.299, 9.346, 23.318], [8.593, 0.594, 21.369], [0.491, 2.35, 23.373], [9.143, 7.269, 15.82], [7.496, 6.336, 15.285], [8.454, 0.991, 15.692], [6.065, 0.601, 21.56], [3.34, 4.096, 21.362], [0.812, 4.098, 21.557], [4.593, 7.598, 22.947], [7.301, 2.355, 19.488], [7.181, 9.35, 21.853], [1.927, 2.35, 21.845], [9.957, 5.872, 19.517], [5.739, 2.349, 23.373], [2.145, 5.822, 19.693], [4.654, 5.773, 19.456], [5.632, 4.598, 14.85], [4.592, 0.598, 22.946], [9.845, 4.098, 22.951], [8.868, 7.717, 19.27], [2.129, 2.444, 19.711], [0.814, 7.598, 21.559], [6.066, 7.6, 21.562], [3.574, 4.044, 19.234], [4.593, 4.098, 22.946], [5.739, 5.848, 23.374], [4.308, 7.972, 13.643], [5.881, 6.63, 14.122], [9.331, 2.724, 15.04], [7.179, 2.35, 21.852], [3.298, 2.347, 23.316], [3.3, 5.85, 23.317], [0.492, 5.848, 23.372], [9.845, 7.598, 22.951], [10.096, 0.61, 16.794], [6.134, 9.118, 17.11], [3.342, 7.594, 21.36], [4.628, 2.349, 19.366], [10.041, 9.452, 19.085], [8.59, 4.097, 21.369], [7.18, 5.849, 21.854], [5.739, 9.351, 23.373], [3.364, 0.684, 19.28], [9.796, 2.264, 19.217], [10.222, 3.707, 13.456], [7.633, 4.628, 17.562], [7.641, 7.546, 17.639], [5.047, 10.584, 18.268], [0.227, 6.914, 13.2], [2.977, 7.601, 15.394], [2.009, 0.623, 17.901], [6.767, 8.325, 13.368], [2.016, 7.663, 12.683], [7.38, 5.902, 19.724], [6.952, 2.308, 16.131], [0.925, 5.795, 18.044], [0.742, 7.527, 15.211], [5.342, 10.247, 15.629], [4.044, 3.98, 15.842], [8.208, 0.216, 13.822], [0.846, 2.373, 17.794], [0.998, 9.416, 17.282], [10.193, 7.436, 17.566], [7.736, 4.203, 15.473], [7.503, 0.37, 17.601], [2.362, 7.435, 17.585]]}, "notes_on_the_results": {"known_limit": "Where our DFT code holds a lanthanide's 4f shell in the core, it uses pslibrary's PAW files with an added f projector. That projector was set by agreement with VASP, so a repeat in VASP isn't wholly independent. "}, "run_times": ["melt and quench of 2 cells with the learned potential PET-MAD, 64 runs (166 atoms): 2,627 to 6,850 s each on 4 vCPUs (AMD EPYC, Intel Xeon).", "r²SCAN relaxation in our DFT code, 128 runs (166 atoms): 137 to 1,995 s each on 16 vCPUs (AMD EPYC, Intel Xeon).", "HSE06 single point in our DFT code, 4 runs (166 atoms): 693 to 1,357 s each on 16 vCPUs (AMD EPYC, Intel Xeon)."]}